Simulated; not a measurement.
{"formula": "Ca3Ga2Si", "space_group": "Pnma", "property": "Bader charges", "method": {"name": "r²SCAN, with Bader's analysis of the density", "program": "our DFT code", "known_error": "In our tests on over 100 crystals, our DFT code's and VASP's mean charges of an element differed by 0.01 e in the median, and by about 0.3 e at most, in perchlorates, where our DFT code's match a calculation with all the electrons."}, "notes": ["Sites are numbered by element in the order of the structure's list, and are given only where an element's atoms differ by 0.05 e or more.", "A Bader charge is not an oxidation state: in a salt it's usually smaller, and in an alloy it also counts how the atoms share the space.", "Our own script averages the atoms' charges, and gives any maximum of the density on a bond between two like atoms of a non-metal or metalloid to those atoms.", "Electrons between the atoms, as in an electride, count as an atom's unless the density has a maximum there."], "values": {"mean_charges_e": {"Ca": 1.33, "Ga": -1.36, "Si": -1.28}, "charges_of_unlike_sites_e": {"Ga1": -1.62, "Ga2": -1.1}, "mean_basin_volumes_Å3": {"Ca": 16.3, "Ga": 38.3, "Si": 29.6}}, "structure": {"cell": {"a": 12.159, "b": 4.068, "c": 12.542}, "sites": [["Ca", "4c", 0.063, 0.25, 0.121], ["Ca", "4c", 0.2047, 0.25, 0.7934], ["Ca", "4c", 0.3839, 0.25, 0.0526], ["Ga", "4c", 0.3029, 0.25, 0.4871], ["Ga", "4c", 0.4716, 0.25, 0.8113], ["Si", "4c", 0.1306, 0.25, 0.3674]], "relaxed_in": "r²SCAN", "starting_structure": "a calculated one from the Alexandria database"}, "ground_state": {"method": "r²SCAN", "program": "our DFT code", "energy_above_hull_meV_per_atom": 82, "magnetic_order": "none"}, "run_times": {"this_property": ["Our DFT code, r²SCAN single point with Bader charges (24 atoms, 144 k-points): 21 s on 16 vCPUs (Intel Xeon)."]}}